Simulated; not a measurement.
{"formula": "YAu7Zn5", "space_group": "Imm2", "property": "orbital make-up of the electronic states", "method": {"name": "r²SCAN, with Löwdin's projections of the states", "program": "our DFT code", "known_error": "In our tests on 61 crystals, our DFT code and VASP agreed within 0.05 eV on a centre and 1 point on a share nine times in ten, but another choice of orbitals often changes a share by 10 to 60% of itself, and typically moves a centre by 0.1 eV, or by 0.3 for an early metal's d and 0.7 for a metal's p."}, "notes": ["Our DFT code projects the states on free atoms' orbitals, made orthogonal by Löwdin's method, and our own script averages over energy, so counts and shares are approximate.", "A shell's centre is the mean energy of the middle 80% of its filled states, over all its element's atoms, and its marks are the means around their 10% and 90% points. Its count includes its share of the bonds, so a formally empty shell has one too.", "In our tests against measurement (in arXiv:1505.05245 and arXiv:2007.11150), r²SCAN put the d states of Zn and Cd 1.6 to 3.2 eV too high.", "Energies are from the Fermi level, and states are counted down to −12 eV, or −17 for Y 4d and Zn 3d. A shell may have gaps between its marks, so its centre is a mean and needn't be a level. Weight in a distant band can pull a mark far out, and the centre too.", "Densities of states are of both spins, and are converged to about 5%, except beside narrow peaks and in dips. Those at the Fermi level are averaged over about 0.1 eV, so beside a steep edge they take in its tail.", "The d shell of Y is wide enough to take in part of the neighbours' states, so its weight in the filled states and at the Fermi level can be too high.", "These states are calculated without spin–orbit coupling, which would split Au 5d."], "caution": "Some of these results are doubtful; see the notes after them.", "values": {"filled_shells": {"Y 4d": {"electrons_per_atom": 2.3, "centre_eV": -3.19, "lower_mark_eV": -7.1, "upper_mark_eV": -0.3}, "Au 5d": {"electrons_per_atom": 9.7, "centre_eV": -4.86, "lower_mark_eV": -6.6, "upper_mark_eV": -3.3}, "Zn 3d": {"electrons_per_atom": 10.0, "centre_eV": -7.83, "lower_mark_eV": -8.3, "upper_mark_eV": -6.8}}, "states_at_the_fermi_level_per_eV_per_atom": 0.32, "mean_states_per_eV_per_atom_in_ranges_from_the_fermi_level": {"−1.5 to 0 eV": 0.28, "−0.3 to 0 eV": 0.33, "0 to 0.3 eV": 0.32, "0 to 1.5 eV": 0.31}, "shares_at_the_fermi_level_percent": {"Y 4d": 19, "Au 5d": 11, "Zn 3d": 1, "the rest": 68}, "states_at_the_fermi_level_per_eV_per_atom_of_its_element": {"Y 4d": 0.82, "Au 5d": 0.068, "Zn 3d": 0.007}}, "structure": {"cell": {"a": 5.228, "b": 9.299, "c": 9.084}, "sites": [["Y", "2a", 0, 0, 0], ["Au", "2a", 0, 0, 0.3319], ["Au", "2a", 0, 0, 0.6593], ["Au", "2b", 0, 0.5, 0.2821], ["Au", "4d", 0, 0.3088, 0.5217], ["Au", "4d", 0, 0.3387, 0.0045], ["Zn", "2b", 0, 0.5, 0.7445], ["Zn", "8e", 0.2483, 0.2505, 0.2641]], "relaxed_in": "r²SCAN", "starting_structure": "a calculated one from the Alexandria database"}, "ground_state": {"method": "r²SCAN", "program": "our DFT code", "energy_above_hull_meV_per_atom": 15, "magnetic_order": "none"}, "notes_on_the_results": {"notes": ["Within 1.5 eV of the Fermi level the density of states, per eV and atom and averaged over about 0.1 eV, is highest (0.39) at +0.75 eV. Within 1.5 eV of the Fermi level it is lowest (0.21) at the upper end of that range.", "The rest of the states lies in shells that aren't named, such as most elements' outer s, or in no orbital, as between the atoms. At the Fermi level it is so large that the named shells are a poor description. Most metals' empty p shells aren't projected on, so their neighbours' counts and shares take in part of that weight."]}, "run_times": {"this_property": ["Our DFT code, r²SCAN single point with density of states (13 atoms, 8×8×8 k-mesh, 15×15×15 k-mesh for the density of states): 3.1 min on 16 vCPUs (Intel Xeon)."]}}